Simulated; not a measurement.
{"formula": "LuScO3", "space_group": "P6_3cm", "property": "lattice thermal conductivity", "of": {"temperature_K": 600}, "method": {"name": "the phonons' Boltzmann equation with three-phonon, four-phonon and isotope scattering, and wave-like tunnelling between branches, on forces from r²SCAN", "program": "The DFT code, phono3py 4.13 and FourPhonon 1.3, with our own scripts for the force constants", "known_error": "In our test of r²SCAN near 300 K on 7 crystals with such strongly damped phonons, it was typically a factor of 1.4 from the measured value, and mostly too low."}, "notes": ["The crystal is taken as perfectly ordered, and any mixing of its elements on one kind of site, as in a solid solution, would usually lower the conductivity, and greatly if their masses differ widely.", "The conductivity is a mean over directions, for the perfect lattice as it is at 0 K, whether or not that survives to this temperature.", "The force constants were fitted to the forces in 48 randomly displaced supercells, with Born charges found by perturbation theory with r²SCAN.", "The strongest bonds set the cubic forces' share, which says little of a loosely held atom.", "The carriers' medians are weighted by the heat that each mode carries, and that of the free path needn't be the product of the other two. These medians follow whichever modes still carry the heat, so more scattering can raise them.", "Branches are counted from the lowest at each wavevector.", "The phonons' mesh has 147 wavevectors, and a listed mode's share of the heat is that of all its equivalent wavevectors together. The modes nearest Γ also stand for the longer waves that the mesh misses, so their shares, and those of the lowest frequencies, depend on the mesh.", "Tunnelling between branches is in the conductivity, and is left out of the shares of the heat and of the medians.", "An element's sites are numbered in the order in which the structure lists them.", "Wavevectors q are in the reciprocal axes of the conventional cell.", "The remaining notes are on the crystal's structure and ground state.", "The gap in r²SCAN is typically 20 to 30% too narrow, by our tests."], "caution": "Some of these results are doubtful; see the notes after them.", "structure": {"cell": {"a": 6.082, "c": 12.086}, "sites": [["Lu", "2a", 0, 0, 0], ["Lu", "4b", "1/3", "2/3", 0.0393], ["Sc", "6c", 0.3336, 0, 0.2729], ["O", "2a", 0, 0, 0.3013], ["O", "4b", "1/3", "2/3", 0.2504], ["O", "6c", 0.3055, 0, 0.1037], ["O", "6c", 0.3623, 0, 0.4405]], "relaxed_in": "r²SCAN", "starting_structure": "a calculated one from the Materials Project"}, "values": {"conductivity_W_per_m_K": 4.7, "conductivity_by_axis_W_per_m_K": {"a": 5.0, "b": 5.0, "c": 4.3}, "isotopically_pure_conductivity_W_per_m_K": 4.8, "conductivity_in_100_nm_grains_W_per_m_K": 3.4, "conductivity_by_axis_within_one_100_nm_grain_W_per_m_K": {"a": 3.7, "b": 3.7, "c": 2.8}, "frequency_below_which_heat_is_carried_in_100_nm_grains_cm-1": {"50%": 75, "90%": 246}, "percent_of_heat_by_the_lowest_three_branches_in_100_nm_grains": 49, "lattice_thermal_diffusivity_mm2_per_s": 1.6, "isochoric_heat_capacity_MJ_per_m3_K": 3.0, "heat_carriers": {"median_free_path_nm": 27, "median_speed_km_per_s": 3.0, "median_lifetime_ps": 9.5, "percent_of_heat_capacity_that_carries_half_the_heat": 0.48}, "frequency_below_which_heat_is_carried_cm-1": {"50%": 54, "90%": 227}, "percent_of_heat_by_frequency_cm-1": {"0 to 50": 38, "50 to 100": 38, "100 to 150": 7, "150 to 200": 6, "200 to 250": 5, "250 to 300": 2, "over 300": 5}, "percent_of_heat_by_branch": {"1": 26, "2": 24, "3": 12, "4": 3, "5": 8, "6": 2, "7 to 90": 25}, "modes_that_carry_the_most_heat": [{"branch": 2, "at": "q = (1/7, 0, 0)", "equivalent_wavevectors": 6, "frequency_cm-1": 31, "speed_km_per_s": 3.2, "lifetime_ps": 45, "percent_of_heat": 9.1}, {"branch": 3, "at": "q = (1/7, 0, 0)", "equivalent_wavevectors": 6, "frequency_cm-1": 53, "speed_km_per_s": 5.4, "lifetime_ps": 16, "percent_of_heat": 9.1}, {"branch": 1, "at": "q = (1/7, 0, 1/3)", "equivalent_wavevectors": 12, "frequency_cm-1": 41, "speed_km_per_s": 3.0, "lifetime_ps": 20, "percent_of_heat": 6.7}, {"branch": 1, "at": "q = (1/7, 0, 0)", "equivalent_wavevectors": 6, "frequency_cm-1": 28, "speed_km_per_s": 3.0, "lifetime_ps": 36, "percent_of_heat": 6.5}, {"branch": 2, "at": "q = (0, 0, 1/3)", "equivalent_wavevectors": 2, "frequency_cm-1": 31, "speed_km_per_s": 3.2, "lifetime_ps": 59, "percent_of_heat": 4.8}, {"branch": 1, "at": "q = (0, 0, 1/3)", "equivalent_wavevectors": 2, "frequency_cm-1": 31, "speed_km_per_s": 3.2, "lifetime_ps": 59, "percent_of_heat": 4.8}, {"branch": 2, "at": "q = (1/7, 0, 1/3)", "equivalent_wavevectors": 12, "frequency_cm-1": 43, "speed_km_per_s": 3.1, "lifetime_ps": 13, "percent_of_heat": 4.7}, {"branch": 5, "at": "q = (1/7, 0, 1/3)", "equivalent_wavevectors": 12, "frequency_cm-1": 76, "speed_km_per_s": 4.9, "lifetime_ps": 5.4, "percent_of_heat": 4.6}], "heat_capacity_weighted_anharmonic_linewidth_percent_of_frequency": 4.3, "cubic_forces_at_classical_thermal_displacements_percent_of_harmonic": 21, "four_phonon_percent_of_heat_carrying_phonons_scattering": 8, "tunnelling_percent_of_conductivity": 17}, "ground_state": {"method": "r²SCAN", "program": "dft", "energy_above_hull_meV_per_atom": 45, "magnetic_order": "none"}, "notes_on_the_results": {"notes": ["The conductivity would be 7% higher without four-phonon scattering, and unchanged in the relaxation-time approximation.", "Our own correction for the longest sound waves, which phono3py's mesh samples poorly, gives 18% of the conductivity.", "The grains' walls are taken to scatter every phonon. The conductivity in grains includes 0.80 W/(m K) of tunnelling, which was calculated again with the walls' scattering added to the modes' widths. The values by axis within one grain include tunnelling.", "Tunnelling isn't calculated again for the mean values without four-phonon scattering and with one isotope of each element, but is held at 0.80 W/(m K).", "By the fitted force constants, the lowest optical mode at Γ is 67 cm⁻¹, moving the atoms mostly perpendicular to c, with 91% of its kinetic energy on Lu (61% on Lu2 and 30% on Lu1); and the lowest mode of the waves that double the cell, at A, is 45 cm⁻¹, moving the atoms mostly perpendicular to c, with 74% of its kinetic energy on Lu (49% on Lu2 and 24% on Lu1), 14% on O and 12% on Sc. A mode can be low because its atoms are heavy, so these shares needn't show which atom is held most loosely.", "At 600 K its phonons are strongly damped. Heat then also shifts their frequencies, which is left out, and can change the value by a third or more.", "A separate calculation of its harmonic spectrum, by frozen waves, found no imaginary mode at its own wavevectors."]}, "run_times": {"this_property": ["Drawing of randomly displaced supercells: 2 s on 4 vCPUs (AMD EPYC).", "r²SCAN single point, 46 runs: from 13 s (120 atoms, 2 k-points) to 68 s (150 atoms, 6 k-points) on 16 vCPUs, summing to 18 min.", "r²SCAN single point, 6 runs: from 35 s (90 atoms, 2 k-points) to 39 s (120 atoms, 1 k-point) on 4 vCPUs (AMD EPYC), summing to 3.6 min.", "r²SCAN DFPT permittivity and Born charges with their ground state (30 atoms, 32 k-points, further k-points of its own for the field's response): 1.8 min on 4 vCPUs (AMD EPYC).", "phono3py and FourPhonon, phonon Boltzmann transport with three-phonon scattering and randomly sampled four-phonon processes, after a fit of force constants to given forces (30 atoms, 147 three-phonon q-points): 15 min on 16 vCPUs (AMD EPYC).", "Together these used 9.2 vCPU-hours."]}}